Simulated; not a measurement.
{"formula": "Cs2PaUSe6", "space_group": "Fm-3m", "property": "Bader charges", "method": {"name": "r²SCAN+rVV10, with Bader's analysis of the density", "program": "our DFT code", "known_error": "In our tests on over 100 crystals, our DFT code's and VASP's mean charges of an element differed by 0.01 e in the median, and by about 0.3 e at most, in perchlorates, where our DFT code's match a calculation with all the electrons."}, "notes": ["A Bader charge is not an oxidation state: in a salt it's usually smaller, and in an alloy it also counts how the atoms share the space.", "Our own script averages the atoms' charges, and gives any maximum of the density on a bond between two like atoms of a non-metal or metalloid to those atoms.", "The values leave out spin–orbit coupling.", "The remaining notes are on the crystal's structure and ground state.", "Few compounds of Pa have been made, so a missing competing phase is likelier than usual.", "A partly filled 5f shell has several states in r²SCAN, and a calculation can end in one that is up to 0.1 eV per atom above the lowest, with another gap and another ranking of the magnetic orders.", "The ground state's moments on uranium are the spins alone, without the orbital moments that spin–orbit coupling brings. The real moments on uranium, and their order, may be quite different, or they may vanish.", "r²SCAN puts the filled 5f levels of uranium too high and the empty ones too low, so the real gap may be much wider than r²SCAN's.", "With spin–orbit coupling a gap in r²SCAN+rVV10 is usually too narrow, so it needn't be nearer the real one than the gap without.", "r²SCAN+rVV10 can choose the wrong magnetic order, or give one to a crystal that really has none."], "caution": "The crystal's structure or ground state is in some doubt; see the notes after the results.", "structure": {"cell": {"a": 10.948}, "sites": [["Cs", "8c", 0.25, 0.25, 0.25], ["Pa", "4a", 0, 0, 0], ["U", "4b", 0.5, 0.5, 0.5], ["Se", "24e", 0.2508, 0, 0]], "relaxed_in": "r²SCAN+rVV10", "starting_structure": "a calculated one from the Alexandria database"}, "values": {"mean_charges_e": {"Cs": 0.81, "Pa": 2.16, "U": 2.01, "Se": -0.96}, "mean_basin_volumes_Å3": {"Cs": 36.9, "Pa": 19.9, "U": 19.6, "Se": 35.8}}, "ground_state": {"method": "r²SCAN+rVV10", "program": "our DFT code", "energy_above_hull_meV_per_atom": 1, "magnetic_order": "antiferromagnetic"}, "notes_on_the_results": {"notes": ["The remaining notes are on the crystal's structure and ground state.", "The ground state's band edges weren't searched for again with spin–orbit coupling, so its gap with that may be too wide."]}, "run_times": {"this_property": ["Our DFT code, r²SCAN+rVV10 single point with Bader charges (20 atoms, 64 k-points, spin-polarised): 93 s on 16 vCPUs (Intel Xeon)."]}}